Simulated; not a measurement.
{"formula": "Li3Nd2(BO3)3", "space_group": "P2_1/c", "property": "elastic stiffness", "method": {"name": "r²SCAN, from the stresses under strains of about 1% with the atoms relaxed, at 0 K", "program": "our DFT code", "known_error": "In our tests of r²SCAN on semiconductors and insulators without moments, the bulk modulus was typically 6% from the measured one (167 crystals), and the shear modulus 4%, mostly too high (57)."}, "notes": ["The constants are the independent ones, in Voigt's notation, with x along a and y in the plane of a and b.", "The first three moduli are a polycrystal's, as Hill's means of Reuss's and Voigt's bounds, and they give the sound speeds and the Debye temperature. The hydrostatic bulk modulus is a single crystal's, in the limit of zero pressure. The minimum conductivity is Cahill's estimate of what vibrations alone would carry in the same solid fully disordered, at high temperature, and isn't the crystal's.", "An elastically stable crystal can still have unstable vibrations.", "With 4f held in the core, any softening from those electrons' order or their response to a strain is left out. In our tests on 19 such crystals of trivalent lanthanides, eight of them elements, the bulk modulus was typically 4% from the measured one.", "The remaining notes are on the crystal's structure and ground state.", "Nd is calculated as trivalent, with its 4f electrons held in the core, so their moment and levels are left out. Its PAW file is pslibrary's, regenerated with an added f projector that was set by agreement with VASP.", "The gap in r²SCAN is usually too narrow, but the 4f levels that are left out, above all Pr's and Tb's, can really lie inside a wide gap, and make the real one narrower still."], "structure": {"cell": {"a": 5.773, "b": 14.114, "c": 9.341, "beta": 113.05}, "sites": [["Li", "4e", 0.0515, 0.1113, 0.2088], ["Li", "4e", 0.4236, 0.6657, 0.4953], ["Li", "4e", 0.4174, 0.2151, 0.2094], ["Nd", "4e", 0.0587, 0.6641, 0.6922], ["Nd", "4e", 0.3467, 0.0027, 0.6595], ["B", "4e", 0.1134, 0.6768, 0.0176], ["B", "4e", 0.2634, 0.0146, 0.0136], ["B", "4e", 0.3841, 0.1636, 0.4715], ["O", "4e", 0.045, 0.5945, 0.9311], ["O", "4e", 0.0922, 0.7376, 0.4447], ["O", "4e", 0.1542, 0.0068, 0.8539], ["O", "4e", 0.212, 0.6694, 0.1776], ["O", "4e", 0.3102, 0.1025, 0.0815], ["O", "4e", 0.3205, 0.2426, 0.3786], ["O", "4e", 0.3247, 0.5655, 0.6052], ["O", "4e", 0.3346, 0.0745, 0.4064], ["O", "4e", 0.4939, 0.169, 0.6313]], "relaxed_in": "r²SCAN", "starting_structure": "a measured one from the Crystallography Open Database"}, "values": {"bulk_modulus_GPa": 111, "shear_modulus_GPa": 45.6, "young_modulus_GPa": 120, "poisson_ratio": 0.32, "elastically_stable": true, "elastic_constants_GPa": {"C11": 144, "C12": 74.9, "C13": 55.6, "C22": 180, "C23": 117, "C33": 212, "C44": 44.8, "C55": 39.5, "C66": 54.0, "C15": -1.1, "C25": -3.0, "C35": -0.5, "C46": -4.3}, "density_g_per_cm3": 4.61, "hydrostatic_bulk_modulus_GPa": 107, "bulk_modulus_bounds_GPa": [107, 114], "shear_modulus_bounds_GPa": [44.3, 46.9], "universal_anisotropy_index": 0.36, "bulk_over_shear_modulus": 2.43, "young_moduli_along_x_y_z_GPa": [113, 100, 135], "linear_compressibilities_along_x_y_z_per_TPa": [5.02, 1.97, 2.32], "longitudinal_sound_speed_km_per_s": 6.11, "transverse_sound_speed_km_per_s": 3.15, "mean_sound_speed_km_per_s": 3.52, "debye_temperature_K": 482, "minimum_lattice_thermal_conductivity_W_per_m_K": 1.5}, "ground_state": {"method": "r²SCAN", "program": "our DFT code", "energy_above_hull_meV_per_atom": 0, "magnetic_order_without_4f_moments": "none"}, "run_times": {"this_property": ["Our DFT code, r²SCAN relaxation in a fixed cell for the elastic constants, 9 runs (68 atoms, 36 k-points): from 39 s (3 steps) to 2.7 min (6 steps) on 16 vCPUs, summing to 14 min."]}}